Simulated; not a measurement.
{"formula": "La2CrAl3", "space_group": "P6_3/mmc", "property": "magnetocrystalline anisotropy and orbital moments", "method": {"name": "r²SCAN with spin–orbit coupling, in the projected form, by second variation, summed by tetrahedra", "program": "dft", "known_error": "On 20 ferromagnetic metals in our tests, given their measured structures and orders, it had the measured easy direction for 16 and the anisotropy constant within a factor of two for 10, but another order can reverse its sign. r²SCAN has no unique form for spins that can tilt. On 60 random magnets with small cells, in the DFT code but with smearing, older PAW data and coarser k-meshes, the spin–orbit part in its multicollinear form, which we trust less, differed from the projected form's by a median of 21%, and had the other sign for 6. In the projected form, second variation came within 10% of self-consistent runs for 56 of the 58 of those that had both."}, "notes": ["In the calculated order, spins are opposed in all of the Cr–Cr pairs at 4.58 Å and in none at 5.83 Å. The real crystal's pattern can be another.", "The anisotropy is for 0 K, and includes the dipolar energy. We haven't tested the orbital moments against measurements.", "The remaining notes are on the crystal's structure and ground state.", "r²SCAN puts the magnetic metals Cr, Fe and Co too low in energy beside many of their compounds, so one that has been made can seem unstable, most of all where that element is among its competing phases.", "r²SCAN can give a metal moments that are too large, or that the real one lacks, and can choose the wrong order."], "values": {"anisotropy_constant_MJ_per_m3": 0.28, "anisotropy_energy_meV_per_magnetic_atom": 0.23, "easy_axis": "c", "direction_is_clear_of_the_k_point_error": true, "orbital_moments_μB": {"spins along c": {"La": -0.009, "Cr": -0.034}, "spins along a": {"La": -0.003, "Cr": -0.023}}}, "structure": {"cell": {"a": 5.829, "c": 9.16}, "sites": [["La", "4f", "1/3", "2/3", 0.0686], ["Cr", "2a", 0, 0, 0], ["Al", "6h", 0.8334, 0.6668, 0.25]], "relaxed_in": "r²SCAN", "starting_structure": "a calculated one from the Alexandria database"}, "ground_state": {"method": "r²SCAN", "program": "dft", "energy_above_hull_meV_per_atom": 36, "magnetic_order": "antiferromagnetic"}, "notes_on_the_results": {"notes": ["Spin–orbit coupling is added to the collinear state by second variation. In r²SCAN the spin moments within atomic spheres are La ±0.06, Cr ±3.64 μB.", "The easy axis is c. Spins at right angles to it, along a, cost 0.232 meV per magnetic atom more, so K = 0.276 MJ/m³, to within about 0.010 from the k-points and how they are summed.", "In meV per magnetic atom, the energy along a less that along c is made of +0.266 from spin–orbit coupling in second variation with smearing, +0.002 from removing the smearing and −0.037 from the dipolar fields between the atoms (without a sample's shape). Half the change in each element's spin–orbit energy is La +0.096, Cr +0.148, Al +0.022. That splits what two elements cause together equally between them, and would add up to the first part if second order were exact.", "Orbital moments are means over a site's atoms, projected on orthogonalised (Löwdin) atomic orbitals, in second variation, and positive where parallel to the atom's spin.", "The dipolar part is summed over the spin density of the run without spin–orbit coupling. It leaves out each atom's field on itself, taking an atom to be all the points that lie nearest to it. With touching spheres as the atoms, it would be −0.046 meV per magnetic atom, in place of −0.037.", "In its projected form, r²SCAN sees the spin density only along the direction that is being tested, so a tilt of the spins away from that direction has no exchange field.", "The finest k-mesh has 1,568 points. The directions' energies are summed on it by tetrahedra, which have no smearing but converge more slowly with the k-mesh. The density, the spin and orbital moments and the elements' shares have a Gaussian smearing of 0.1 eV. The PAW data and the cutoff, of 528 eV, are the defaults of the DFT code."]}, "run_times": {"this_property": ["r²SCAN single point (12 atoms, 196 k-points, spin-polarised): 32 s on 4 vCPUs (Intel Xeon).", "NumPy and SciPy, dipolar sum over the spin density: 10 s on 4 vCPUs (Intel Xeon).", "r²SCAN single point with force-theorem magnetic anisotropy, continued from the converged state (12 atoms, 196 k-points, 1,568-point k-mesh for the non-self-consistent bands, spin-polarised): 3.8 min on 4 vCPUs (Intel Xeon).", "Together these used 18 vCPU-minutes."]}}